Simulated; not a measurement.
{"material": "amorphous In₇₁Al₂₂Zn₇ oxide", "nominal_atomic_percent": {"Al": 8.92, "In": 28.8, "O": 59.43, "Zn": 2.84}, "how_its_cells_were_made": "The learned potential PET-MAD-S 1.6 cooled 6 melts of about 101 atoms (starting temperature 3500 to 3900 K) at 76 to 85 K/ps, with its pressure corrected to DFT's, to 45% of their starting temperature, and then to 300 K in a few ps. VASP, in r²SCAN+rVV10 without spin, then relaxed each glass's atoms and volume at 0 K. Springs kept the hot anions from pairing. So fast a quench leaves more disorder than a real glass has, and the composition may really crystallise or unmix.", "cell": "Number 1 of 6. One cell's values scatter about the glass's.", "atoms_in_the_cell": {"Al": 9, "In": 29, "O": 60, "Zn": 3}, "structure": {"method": "A learned potential's quench, last relaxed in r²SCAN+rVV10 by our DFT code.", "cubic_cell_side_angstrom": 10.827, "positions_angstrom": {"Al": [[7.4, 10.59, 2.75], [0.4, 9.29, 9.53], [5.84, 8.98, 7.88], [0.38, 4.32, 4.58], [8.48, 8.64, 8.47], [5.3, 5.01, 1.5], [0.91, 1.23, 6.41], [9.46, 0.2, 0.8], [4.8, 6.16, 7.7]], "In": [[9.16, 6.84, 5.5], [8.49, 5.39, 2.76], [4.44, 8.87, 2.27], [10.34, 6.28, 10.66], [3.41, 3.38, 3.89], [5.84, 7.88, 4.78], [8.85, 2.95, 10.53], [2.25, 6.34, 1.91], [10.52, 3.87, 7.75], [1.19, 6.56, 7.64], [0.89, 9.2, 4.39], [6.15, 4.62, 5.13], [5.76, 2.76, 8.39], [2.93, 4.59, 9.96], [3.13, 0.71, 8.82], [2.94, 3.62, 6.93], [8.38, 2.3, 5.52], [7.48, 7.75, 0.76], [2.74, 6.51, 4.84], [7.91, 5.57, 8.44], [4.24, 1.82, 0.78], [6.8, 2.75, 2.38], [8.73, 10.08, 5.74], [1.7, 10.03, 1.08], [0.94, 3.09, 1.43], [5.56, 0.9, 5.69], [3.91, 8.05, 9.95], [6.54, 10.65, 10.62], [3.27, 9.29, 6.48]], "O": [[5.58, 3.44, 0.68], [0.07, 3.06, 3.31], [5.6, 9.66, 6.21], [6.43, 2.76, 6.28], [10.03, 3.47, 5.81], [8.43, 0.89, 10.24], [10.58, 9.72, 0.31], [10.05, 5.61, 4.1], [7.41, 0.5, 4.48], [1.58, 4.46, 8.37], [0.61, 7.54, 9.44], [3.65, 10.71, 1.56], [10.63, 0.37, 5.31], [4.21, 9.57, 8.43], [7.98, 9.74, 1.09], [7.11, 9.67, 8.85], [8.43, 7.27, 9.62], [10.54, 1.75, 0.47], [2.01, 4.86, 3.46], [3.15, 6.6, 8.63], [9.3, 6.86, 1.46], [7.56, 3.54, 8.93], [5.25, 4.24, 3.11], [1.34, 5.25, 5.93], [7.31, 6.4, 4.49], [6.69, 6.04, 1.56], [9.75, 5.99, 7.33], [1.11, 10.77, 2.91], [6.29, 0.86, 1.77], [9.69, 8.67, 4.63], [6.35, 9.18, 3.22], [9.93, 9.63, 8.4], [4.35, 7.26, 6.25], [4.47, 1.59, 4.12], [3.88, 5.65, 0.69], [1.95, 10.09, 9.79], [2.75, 8.17, 0.91], [2.05, 0.08, 7.08], [3.13, 9.67, 4.43], [6.41, 5.55, 7.02], [4.33, 7.11, 3.41], [1.17, 5.05, 0.56], [7.97, 8.29, 6.8], [1.5, 7.52, 3.39], [7.7, 3.63, 4.04], [5.17, 1.13, 9.77], [8.43, 3.72, 1.49], [5.67, 7.38, 8.68], [1.58, 8.05, 6.2], [2.78, 2.45, 10.15], [5.52, 8.74, 0.38], [4.19, 1.82, 7.3], [9.75, 4.6, 9.59], [4.05, 4.66, 5.51], [1.81, 2.53, 5.55], [8.2, 0.8, 7.0], [2.75, 2.39, 2.16], [0.07, 1.81, 7.9], [9.01, 0.59, 2.48], [4.44, 4.44, 8.4]], "Zn": [[10.52, 1.21, 3.5], [9.38, 0.74, 8.5], [3.01, 0.53, 3.43]]}}, "density": {"method": "The volume that VASP's r²SCAN+rVV10 gave after the learned potential's quench.", "known_error": "It was 4% from the measured density (root mean square) in 45 oxide glasses and dense films.", "g_per_cm3": 6.19}, "thermal_conductivity": {"method": "Calculated by the harmonic theory of Allen and Feldman, in r²SCAN+rVV10 without spin, by our plane-wave PAW DFT code. That relaxed the cell's atoms again at its volume, to 0.003 eV/Å, and found its force constants by perturbation theory, at 500 eV and Γ. They were interpolated to 4×4×4 wavevectors, with the long-ranged forces of the Born charges. A mode's diffusivity sums its couplings to the others by the heat flux, and we gave that sum's delta function a Gaussian's standard deviation of 1.1 meV, which is four spacings of the lower half of the modes. The modes have Bose–Einstein statistics, and the structure is frozen at every temperature. Anharmonicity, the long free paths of sound waves, any electrons' heat and a film's interfaces are left out.", "known_error": "It usually reads low, and it failed its check on films. For about 55 bulk oxide glasses at room temperature, it gave a median 0.8 of the measured value, and 0.65 to 1.1 for eight in ten. About a quarter of those were measured as diffusivities, which we multiplied by our own heat capacities. For 19 oxide and nitride films the median was 0.8 too, but that range was 0.5 to 1.6, and it predicted the changes between one laboratory's films no better than assuming none. In–Zn and In–Ga–Zn oxides read 0.45 to 0.75, and no oxide of Hf or Zr could be checked. Other temperatures are nearly unchecked, and the cold values can be much lower still, as Si₃N₄'s was at 100 K.", "at_300_k_w_per_m_k": 0.776, "along_x_y_and_z_at_300_k_w_per_m_k": [0.764, 0.776, 0.787], "by_temperature_w_per_m_k": {"100 K": 0.427, "150 K": 0.564, "200 K": 0.661, "250 K": 0.729, "300 K": 0.776, "400 K": 0.833, "500 K": 0.864, "600 K": 0.882}}, "dielectric_response": {"method": "Perturbation theory in r²SCAN+rVV10 by our DFT code, on a shifted 2×2×2 mesh, with the ions' part from the harmonic modes at Γ. One soft mode can dominate that part in a cell.", "known_error": "These weren't themselves checked against measurements. In 356 oxide cells both constants were a median 2% above those of a method in VASP, whose static constant erred by about 25% against measured oxides. That one was 1.6 to 1.8 times too high for five of nine films with much La or Zr, and only 0.4 to 0.6 of the four highest measured constants, those of Nb₂O₅, SrTa₂O₆, LaLuO₃ and a bismuth borate.", "electronic_dielectric_constant": 4.16, "static_dielectric_constant": 15.2, "mean_born_charges_e": {"Al": 2.86, "In": 3.22, "O": -2.09, "Zn": 2.09}}, "run_times": ["r²SCAN+rVV10 relaxation, perturbation theory with a field and Allen–Feldman sums in our DFT code (101 atoms): 774 s on 16 vCPUs (AMD EPYC)."]}